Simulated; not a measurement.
{"formula": "FeP2TeO8", "space_group": "P-1", "property": "altermagnetism and spin splitting", "method": {"name": "r²SCAN+U (U = 2.5 eV on Fe)", "program": "dft", "known_error": "Its classing of a given order agreed with a second analysis for all 137 antiferromagnets in our tests, so it is as sure as the calculated order and structure."}, "notes": ["The values leave out spin–orbit coupling.", "The remaining notes are on the crystal's structure and ground state.", "In our tests on oxides, the gap in r²SCAN with a U missed measured ones by 0.5 eV on average, and was about as often too wide as too narrow.", "r²SCAN+U can choose the wrong magnetic order, or give one to a crystal that really has none."], "caution": "The crystal's structure or ground state is in some doubt; see the notes after the results.", "structure": {"cell": {"a": 4.919, "b": 7.071, "c": 9.824, "alpha": 88.55, "beta": 82.3, "gamma": 88.82}, "sites": [["Fe", "2i", 0.0709, 0.1864, 0.2717], ["P", "2i", 0.1077, 0.7498, 0.3957], ["P", "2i", 0.3628, 0.7204, 0.9121], ["Te", "2i", 0.4121, 0.2822, 0.8037], ["O", "2i", 0.1101, 0.7498, 0.5479], ["O", "2i", 0.1812, 0.2902, 0.6373], ["O", "2i", 0.2153, 0.8826, 0.8491], ["O", "2i", 0.262, 0.5364, 0.8451], ["O", "2i", 0.2767, 0.6975, 0.0699], ["O", "2i", 0.2417, 0.9245, 0.3178], ["O", "2i", 0.3175, 0.5904, 0.3292], ["O", "2i", 0.3275, 0.2671, 0.1104]], "relaxed_in": "r²SCAN+U (U = 2.5 eV on Fe)", "starting_structure": "a calculated one from the Materials Project"}, "values": {"is_altermagnet": false, "largest_spin_moment_within_a_sphere_μB": 3.33}, "ground_state": {"method": "r²SCAN+U", "program": "dft", "energy_above_hull_meV_per_atom": 46, "magnetic_order": "antiferromagnetic"}, "notes_on_the_results": {"notes": ["In the calculated order, spins are opposed in all of the Fe–Fe pairs at 4.92 Å and in all at 5.12 Å. The real crystal's pattern can be another.", "It isn't an altermagnet, since a translation takes one spin's atoms to the other's, which makes the two spins' bands the same at every k-point. None of the orders that were searched is one.", "The remaining notes are on the crystal's structure and ground state.", "The crystal's relaxation moved far from the starting structure."]}}